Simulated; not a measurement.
{"formula": "Yb2Si2O7", "space_group": "C2/m", "property": "magnetic ground state among collinear orders", "method": {"name": "r²SCAN", "program": "dft", "known_error": "On compounds of Ce, Yb and the actinides in our tests, it told rightly whether a magnet has a net moment or is an antiferromagnet in 29 of 41, and gave moments to 30 of 43 that have no magnetic order."}, "notes": ["The moments are spins alone, and a site's is that within a sphere whose radius is about 0.4 of its atom's shortest bond.", "The values with spin–orbit coupling rest on a further run, with no atom moved and the spins started along c. All the others leave it out.", "r²SCAN binds trivalent Yb too weakly, by about 0.6 eV for each Yb atom beyond its usual error, and divalent YbCl₂ by 0.4, in our tests against measurement. It also puts Yb's filled 4f levels too high, which narrows the gap of a compound of divalent Yb or closes it.", "Beside the open 4f shell of trivalent Ce, Eu or Yb, the gap in r²SCAN usually opens at the 4f levels, and was 4 to 8 times too narrow in our tests on five oxides.", "With spin–orbit coupling a gap in r²SCAN is usually too narrow, so it needn't be nearer the real one than the gap without."], "caution": "Some of these results are doubtful; see the notes after them.", "values": {"magnetic_order": "antiferromagnetic", "kind_of_order_is_decided_in_this_method": false, "net_moment_μB_per_formula_unit": 0.0, "site_moments_μB": {"Yb": [0.95, -0.95]}, "with_spin_orbit": {"sizes_of_spin_moments_μB": {"Yb": 0.87}}, "without_it_on_the_same_k_points": {"sizes_of_spin_moments_μB": {"Yb": 0.95}}, "list_of_orders": [{"order": "the ground state's order (spins opposed in all of the Yb–Yb pairs at 3.41 Å, none at 3.54 Å, none at 4.75 Å, none at 6.80 Å and all at 6.84 Å)", "energy_meV_per_magnetic_atom": -14.8}, {"order": "spins opposed in all of the Yb–Yb pairs at 3.41 Å, none at 3.54 Å, all at 4.75 Å, none at 6.80 Å and none at 6.84 Å", "energy_meV_per_magnetic_atom": -14.8}, {"order": "spins opposed in all of the Yb–Yb pairs at 3.41 Å, half at 3.54 Å, all at 4.75 Å, none at 6.80 Å and half at 6.84 Å", "energy_meV_per_magnetic_atom": -14.7}, {"order": "spins opposed in all of the Yb–Yb pairs at 3.41 Å, half at 3.54 Å, none at 4.75 Å, none at 6.80 Å and half at 6.84 Å", "energy_meV_per_magnetic_atom": -14.6}, {"order": "parallel spins", "energy_meV_per_magnetic_atom": 0}]}, "structure": {"cell": {"a": 6.79, "b": 8.922, "c": 4.702, "beta": 102.25}, "sites": [["Yb", "4g", 0, 0.3084, 0], ["Si", "4i", 0.2182, 0, 0.4094], ["O", "2c", 0, 0, 0.5], ["O", "4i", 0.3836, 0, 0.7147], ["O", "8j", 0.2347, 0.1504, 0.2183]], "relaxed_in": "r²SCAN", "starting_structure": "a measured one from the Crystallography Open Database"}, "measured": ["Measurements find no magnetic order, at 0.05 K, by neutron diffraction, on a single crystal (with a gapped singlet ground state; Hester et al., arXiv:1810.13096, 2018)."], "ground_state": {"method": "r²SCAN", "program": "dft", "energy_above_hull_meV_per_atom": 0}, "notes_on_the_results": {"notes": ["By their coarse meshes of k-points, the list's energies can be several meV off.", "The magnetic order is undecided, since the states that were compared may fill their orbitals differently. The values are for the one that ends lowest. Spins are opposed in all of the Yb–Yb pairs at 3.42 Å and in none at 3.55 Å. The spins form alternating (011) layers, 2.0 Å apart.", "This is the lowest state found from 15 collinear starts. The list's distances and energies, per Yb, are from rougher runs with fewer k-points, on the structure relaxed from parallel spins. With the two compared states relaxed and with the full k-points, this state lies 20 meV per Yb below parallel spins. The list leaves out further states, from −14.6 up.", "In our runs on such 4f spins, the parallel order and the best opposed one mostly lie within a few meV, so a difference this large probably comes from another filling of the 4f orbitals. So the order is in doubt."]}}